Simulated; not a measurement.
{"property": "how strain changes a hop's barrier", "host": "β-Si3N4", "formula": "Si3N4", "defect": "an interstitial Au", "symbol": "Au_i", "method": "Plane-wave PAW DFT, in a supercell of 168 sites with one k-point away from Γ, Gaussian smearing of 0.01 eV and no symmetry, at 0 K and without vibrations, dispersion or spin–orbit coupling. The starts are the lowest form and the highest saddle of the lowest path for long-range travel that a search with elastic bands had found in r²SCAN, without strain and with an older build. r²SCAN relaxed the atoms to 0.005 eV/Å without strain, and to 0.01 at each strain of the series. The saddle, to twice those forces, came from a minimum-mode search that tested its curvature and order once but not its ends, and was mostly followed by relaxations across that mode and our own Newton steps along it. HSE06 and PBEsol each moved the atoms again, without strain. Each method has its own lattice and elastic constants, and its cutoff's middle is 570 eV in r²SCAN, 510 eV in HSE06 and 510 eV in PBEsol. Each relaxed cell was searched for lower electronic states. A strained one starts from the unstrained structure and magnetic order, so another form may come lower under strain. Dipoles come from the stress less the perfect supercell's, averaged over the defect's own symmetry. Charged formation energies have Kumagai and Oba's correction, with r²SCAN's static permittivity and its slope in the strain. Their dipoles take the band edge's own slope, in place of the program's estimated offset. A barrier is a plain difference of energies.", "known_error": "This kind missed its check against measurements. The main methods missed five measured migration volumes, all small, by 93% of their mean size on average. Only one was in a host with a gap, germanium, where r²SCAN has the right sign but over twice the size. No saddle's anisotropy was checked. A migration volume can depend on the supercell's size, mostly in oxides and Ge. In r²SCAN a larger supercell changed 13 of 77 migration volumes by over 10% and 0.5 Å³, with a median of 19% among those. Ten of them were among the 32 in oxides, and two among the five in Ge.", "definitions": "Strain and stress are positive in tension. The conventional cell's a lies along x and its b in the plane of x and y, and tensors are listed as xx, yy, zz, yz, xz and xy. The elastic dipole is minus the formation energy's slope in the strain, with the atoms' chemical potentials fixed. The relaxation volume is that energy's slope in the pressure, where 1 Å³ is 6.24 meV/GPa. It's the crystal's change of volume at a fixed number of sites. An atom's listed neighbours are only its nearest, and may leave out bonds that are over about a tenth longer. A charged defect's values depend on where its electrons go, and have the Fermi level tied to the valence band's top unless they name the conduction band. Where a strain splits either edge, dipoles and slopes take its mean. The barrier is the saddle's energy over the lowest form's, which needn't lie beside it, and leaves out the defect's formation. The migration dipole is the saddle's less the mean over the lowest form's orientations, and a positive migration volume means that pressure raises the barrier. Under biaxial strain the crystal is a film on the named plane with a free face, and under uniaxial stress a bar along the named direction with free sides, both by linear elasticity.", "notes": ["This charge needn't be the stable one at a given Fermi level.", "Without strain, one such path runs only along one line, or any equivalent one, and the search found none as low that spreads further."], "host_crystal": {"space_group": "P6_3/m", "a_b_c_Å": {"r²SCAN": [7.605, 7.605, 2.906], "HSE06": [7.598, 7.598, 2.903], "PBEsol": [7.624, 7.624, 2.91]}, "volume_per_atom_Å3": {"r²SCAN": 10.4, "HSE06": 10.36, "PBEsol": 10.46}, "bulk_modulus_GPa": {"r²SCAN": 254, "HSE06": 257, "PBEsol": 241}, "elastic_constants_in_r²SCAN_GPa": {"C11": 436, "C12": 197, "C13": 113, "C33": 569, "C44": 109, "C66": 120}, "band_gap_eV": {"r²SCAN": 4.99, "HSE06": 5.78, "PBEsol": 4.18}, "gap_under_pressure_meV_per_GPa": {"r²SCAN": 14.4, "HSE06": 13.8, "PBEsol": 13.3}}, "lowest_form": {"charge": 1, "net_spin_μB": 0, "structure_in_r²SCAN": {"point_group_within_0.1_Å": "-6", "in_words": "One Au lies between the sites, with 3 N at 2.37 Å and 3 Si at 2.74 Å.", "nearest_atoms_Å": ["Au 0.00 0.00 0.00", "N -1.35 -1.95 0.00", "N 2.37 -0.20 0.00", "N -1.01 2.15 0.00", "Si -2.49 1.15 0.00", "Si 2.24 1.58 0.00", "Si 0.25 -2.73 0.00"]}, "Bader_charges_and_volumes_in_r²SCAN": "Au +0.31 e and 19.3 Å³; the perfect host's N -2.41 e and 15.9 Å³; the perfect host's Si +3.22 e and 3.1 Å³", "elastic_dipole_eV": {"r²SCAN": [9.5, 9.5, 3.9, 0.0, 0.0, 0.0], "HSE06": [9.2, 9.2, 3.7, 0.0, 0.0, 0.0], "PBEsol": [7.6, 7.6, 4.3, 0.0, 0.0, 0.0]}, "relaxation_volume_Å3": {"r²SCAN": 4.9, "HSE06": 4.7, "PBEsol": 4.4}, "relaxation_volume_with_the_Fermi_level_at_the_conduction_band_Å3": {"r²SCAN": 7.2, "HSE06": 6.9, "PBEsol": 6.5}}, "saddle": {"charge": 1, "net_spin_μB": 0, "structure_in_r²SCAN": {"point_group_within_0.1_Å": "-3", "in_words": "One Au lies between the sites, with 6 N at 2.54 Å and 6 Si at 2.83 Å.", "nearest_atoms_Å": ["Au 0.00 0.00 0.00", "N -1.04 2.20 -0.72", "N 1.04 -2.20 0.72", "N -1.38 -2.00 -0.72", "N -2.42 0.20 0.72", "N 1.38 2.00 0.72", "N 2.42 -0.20 -0.72", "Si 0.23 -2.73 -0.74", "Si -2.25 -1.56 0.74", "Si 2.25 1.56 -0.74", "Si 2.47 -1.17 0.74", "Si -0.23 2.73 0.74", "Si -2.47 1.17 -0.74"]}, "Bader_charges_and_volumes_in_r²SCAN": "Au +0.32 e and 19.3 Å³", "elastic_dipole_eV": {"r²SCAN": [10.1, 10.1, 2.9, 0.0, 0.0, 0.0], "HSE06": [9.9, 9.9, 2.7, 0.0, 0.0, 0.0], "PBEsol": [8.2, 8.2, 3.3, 0.0, 0.0, 0.0]}, "relaxation_volume_Å3": {"r²SCAN": 5.0, "HSE06": 4.8, "PBEsol": 4.5}, "relaxation_volume_with_the_Fermi_level_at_the_conduction_band_Å3": {"r²SCAN": 7.3, "HSE06": 7.0, "PBEsol": 6.6}}, "hop": {"largest_moves_between_its_ends": "Au by (0.0, 0.0, -1.4) Å", "barrier_eV": {"r²SCAN": 0.22, "HSE06": 0.22, "PBEsol": 0.24}, "migration_dipole_eV": {"r²SCAN": [0.7, 0.7, -1.0, 0.0, 0.0, 0.0], "HSE06": [0.6, 0.6, -1.0, 0.0, 0.0, 0.0], "PBEsol": [0.6, 0.6, -1.0, 0.0, 0.0, 0.0]}, "migration_volume_Å3": {"r²SCAN": 0.1, "HSE06": 0.1, "PBEsol": 0.1}, "slopes_of_the_barrier": {"meV_per_%_of_biaxial_strain": {"(0 0 1)": {"r²SCAN": -17, "HSE06": -17, "PBEsol": -17}}, "meV_per_%_of_strain_under_uniaxial_stress": {"[1 0 0]": {"r²SCAN": -5, "HSE06": -5, "PBEsol": -5}}}, "classical_rates_with_an_assumed_prefactor_of_1e13_per_s": {"at_400_°C": {"log10_of_hops_per_s": {"r²SCAN": 11.4, "HSE06": 11.4, "PBEsol": 11.2}, "factor_at_1_GPa_of_pressure": {"r²SCAN": 0.99, "HSE06": 0.99, "PBEsol": 0.99}, "range_of_the_methods_in_decades": 0.1}, "at_1000_°C": "A method's barrier is under 3 kT, so such a rate doesn't apply."}}, "agreement_of_the_methods": "Each of the defect's volumes and slopes has 3 methods. Of the 5 that aren't close to zero, they agree on every sign, and their range is a median 10% of the largest size.", "series_in_r²SCAN": {"hydrostatic_pressure": {"volume_change_%": [-1.5, 0.0, 1.5], "pressure_GPa": [3.93, 0.0, -3.69], "lowest_form": {"mean_distance_from_Au_to_its_3_nearest_N_Å": [2.366, 2.373, 2.381]}, "saddle": {"mean_distance_from_Au_to_its_6_nearest_N_Å": [2.528, 2.537, 2.546]}, "barrier_eV": [0.219, 0.217, 0.215]}, "biaxial_strain_on_(0 0 1)": {"strain_%": [-2.0, -1.0, 0.0, 1.0, 2.0], "stress_GPa": [-12.22, -6.0, 0.0, 5.76, 11.26], "volume_change_per_unit_strain": 1.6, "lowest_form": {"mean_distance_from_Au_to_its_3_nearest_N_Å": [2.339, 2.356, 2.373, 2.391, 2.409]}, "saddle": {"mean_distance_from_Au_to_its_6_nearest_N_Å": [2.503, 2.521, 2.537, 2.554, 2.572]}, "barrier_eV": [0.253, 0.235, 0.217, 0.2, 0.184]}, "uniaxial_stress_along_[1 0 0]": {"strain_%": [-1.0, 0.0, 1.0], "stress_GPa": [-3.38, 0.0, 3.43], "volume_change_per_unit_strain": 0.46, "lowest_form": {"mean_distance_from_Au_to_its_3_nearest_N_Å": [2.369, 2.373, 2.38]}, "saddle": {"mean_distance_from_Au_to_its_6_nearest_N_Å": [2.532, 2.537, 2.542]}, "barrier_eV": [0.217, 0.217, 0.208]}}, "run_times": ["r²SCAN relaxation and search for lower states of the perfect supercell, in the DFT code (168 atoms): 95 s on 8 vCPUs (AMD EPYC).", "r²SCAN relaxation and search for lower states, in the DFT code (169 atoms): 129 s on 8 vCPUs (AMD EPYC).", "r²SCAN relaxations and searches for lower states under strain of the perfect supercell, in the DFT code, 3 runs (168 atoms): 158 to 314 s each on 8 vCPUs (AMD EPYC).", "r²SCAN relaxations and searches for lower states under strain, in the DFT code (169 atoms): 916 s on 8 vCPUs (AMD EPYC).", "r²SCAN saddle search and search for lower states, in the DFT code (169 atoms): 410 s on 8 vCPUs (AMD EPYC).", "r²SCAN saddle searches and searches for lower states under strain, in the DFT code (169 atoms): 1,812 s on 8 vCPUs (Intel Xeon).", "HSE06 relaxation and search for lower states of the perfect supercell, in the DFT code (168 atoms): 25 s on one H200.", "HSE06 relaxation and search for lower states, in the DFT code (169 atoms): 25 s on one H200.", "HSE06 saddle search and search for lower states, in the DFT code (169 atoms): 24 s on one H200.", "PBEsol relaxation and search for lower states of the perfect supercell, in the DFT code (168 atoms): 61 s on 8 vCPUs (AMD EPYC).", "PBEsol relaxation and search for lower states, in the DFT code (169 atoms): 66 s on 8 vCPUs (AMD EPYC).", "PBEsol saddle search and search for lower states, in the DFT code (169 atoms): 111 s on 8 vCPUs (Intel Xeon)."]}